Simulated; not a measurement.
{"formula": "NbPdPtAl", "space_group": "P4mm", "property": "Bader charges", "method": {"name": "r²SCAN, with Bader's analysis of the density", "program": "our DFT code", "known_error": "In our tests on over 100 crystals, our DFT code's and VASP's mean charges of an element differed by 0.01 e in the median, and by about 0.3 e at most, in perchlorates, where our DFT code's match a calculation with all the electrons."}, "notes": ["A Bader charge is not an oxidation state: in a salt it's usually smaller, and in an alloy it also counts how the atoms share the space.", "Our own script averages the atoms' charges, and gives any maximum of the density on a bond between two like atoms of a non-metal or metalloid to those atoms.", "Electrons between the atoms, as in an electride, count as an atom's unless the density has a maximum there.", "The values leave out spin–orbit coupling."], "structure": {"cell": {"a": 2.871, "c": 7.351}, "sites": [["Nb", "1a", 0, 0, 0], ["Pd", "1b", 0.5, 0.5, 0.2814], ["Pt", "1b", 0.5, 0.5, 0.7208], ["Al", "1a", 0, 0, 0.4976]], "relaxed_in": "r²SCAN", "starting_structure": "a calculated one from the Alexandria database"}, "values": {"mean_charges_e": {"Nb": 1.01, "Pd": -1.4, "Pt": -1.68, "Al": 2.08}, "mean_basin_volumes_Å3": {"Nb": 14.5, "Pd": 19.6, "Pt": 21.3, "Al": 5.1}}, "ground_state": {"method": "r²SCAN", "program": "our DFT code", "energy_above_hull_meV_per_atom": 65, "magnetic_order": "none"}, "run_times": {"this_property": ["Our DFT code, r²SCAN single point with Bader charges (4 atoms, 3,468 k-points): 24 s on 4 vCPUs (AMD EPYC)."]}}